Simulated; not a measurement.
{"formula": "SmZn2", "space_group": "Imma", "property": "relaxed structure and formation energy", "method": {"name": "r²SCAN", "program": "our DFT code", "known_error": "On compounds of trivalent lanthanides with 4f in the core in our tests, it missed measured volumes by 1.5% and five formation enthalpies by 0.1 eV per atom on average. Its competing phases and elements may have used one too. Put on one zero, their energies agreed within 0.13 meV per atom in nine of ten, but about one magnetic run in fifty ended in another state."}, "notes": ["A learned potential took the relaxation's first steps, and DFT finished it. No distortion of lower symmetry was looked for, except any that an order of spins or orbitals brings, so the crystal may be unstable against one.", "The hull is built from a list of measured and predicted phases of these elements, in the same method. Most of those were relaxed by a learned potential and then loosely by DFT, which in a few left the potential's cell as it was.", "The states at the Fermi level are averaged over about 0.1 eV.", "Sm is calculated as trivalent, with its 4f electrons held in the core, so their moment and levels are left out. Its PAW file is pslibrary's, regenerated with an added f projector that was set by agreement with VASP."], "values": {"formation_energy_eV_per_atom": -0.425, "energy_above_hull_meV_per_atom": 0, "band_gap_eV": 0.0, "states_at_fermi_level_per_eV_per_atom": 0.77, "unenhanced_sommerfeld_coefficient_mJ_per_K2_per_mol_of_atoms": 1.81, "density_g_per_cm3": 7.59, "volume_Å3_per_atom": 20.49, "magnetic_order_without_4f_moments": "none", "dimensions_of_bonding": 3, "is_polar": false, "nearest_neighbours_Å": {"Zn–Zn": 2.58, "Sm–Zn": 3.07}, "neighbours": {"Sm": "12 Zn at 3.07 to 3.30 Å and 2 Sm at 3.70 Å", "Zn": "4 Zn (1 at 2.58, 2 at 2.59 and 1 at 2.89 Å) and 6 Sm at 3.07 to 3.30 Å"}, "lowest_mixture_of_other_formulas": [{"formula": "SmZn3", "space_group": "Pnma", "share_of_atoms": 0.667, "formation_energy_eV_per_atom": -0.395, "structure_is_from": "the Materials Project"}, {"formula": "SmZn", "space_group": "Pm-3m", "share_of_atoms": 0.333, "formation_energy_eV_per_atom": -0.352, "structure_is_from": "the Materials Project"}], "energy_above_that_mixture_meV_per_atom": -44}, "measured": ["Measured at an unlisted temperature: a = 4.552 Å, b = 7.299 Å and c = 7.590 Å (Atti della Accademia Nazionale dei Lincei, Classe di Scienze Fisiche, Matematiche e Naturali, Rendiconti, Serie 8 43, 357, 1967; COD 1527374). The relaxed volume is 2.5% smaller. In the measured cell, the relaxed fractional coordinates put every atom within 0.04 Å of its measured place.", "Measured: volume 21.01 Å³/atom (diffraction)."], "structure": {"cell": {"a": 4.517, "b": 7.32, "c": 7.437}, "sites": [["Sm", "4e", 0, 0.25, 0.037], ["Zn", "8h", 0, 0.0527, 0.6653]], "relaxed_in": "r²SCAN", "before_relaxation": {"source": "a measured one from the Crystallography Open Database", "space_group": "Imma", "cell": {"a": 4.552, "b": 7.299, "c": 7.59}, "sites": [["Sm", "4e", 0, 0.25, 0.032], ["Zn", "8h", 0, 0.054, 0.666]]}}, "notes_on_the_results": {"notes": ["The formation energy is relative to rhombohedral Sm (with weak antiferromagnetic 5d moments in r²SCAN; another order or stacking of that metal may lie slightly lower) and hcp Zn.", "Learned potentials relaxed some other structures of this formula and put them higher, and DFT didn't calculate them, so one may still be lower. The nearest are in space groups P6/mmm and Fd-3m, and are estimated to lie about 10 and 65 meV per atom higher.", "The relaxed crystal is itself among the listed phases, one from the Materials Project, and the Materials Project or the COD lists a sample in its space group.", "Formation energies here have false steps from one lanthanide to the next. The energy above the hull mostly cancels these steps. These calculations overstate the lanthanides' contraction. In our r²SCAN tests against measured cells, insulators' volumes were typically 2% too large with Pr or Nd and 1 to 2% too small with Dy to Tm, against 0.5% too large with Y, La or Lu.", "No lower state came from starting with parallel or opposed spins.", "In r²SCAN the crystal came out without moments, but a metal with much Sm can have a lower state with weak 5d moments, as the element has. Its formation energy, and any height above the hull, would then be slightly too high."]}, "run_times": {"relaxation_and_ground_state": ["The learned potential PET-OMat, first guess at the structure, which DFT may not use (6 atoms): 12 s on 4 vCPUs (Intel Xeon).", "Our DFT code, r²SCAN single point, 9 runs: from 8 s (6 atoms, 256 k-points, light settings) to 20 s (12 atoms, 128 k-points, spin-polarised, light settings) on 4 vCPUs (AMD EPYC), summing to 2.1 min.", "Our DFT code, r²SCAN single point, 2 runs (12 atoms, 128 k-points, spin-polarised, light settings): 6 to 15 s each on 16 vCPUs.", "Our DFT code, r²SCAN relaxation (6 atoms, 320 k-points, 5 steps): 11 s on 4 vCPUs (AMD EPYC).", "Our DFT code, r²SCAN single point with band energies (6 atoms, 360 k-points, bands at 317 k-points): 8 s on 16 vCPUs (AMD EPYC).", "Together these used 18 vCPU-minutes."]}}